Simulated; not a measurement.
{"formula": "Na6NiI8", "space_group": "Fm-3m", "property": "magnetic ground state among collinear orders", "method": {"name": "r²SCAN+U+rVV10 (U = 2.4 eV on Ni)", "program": "dft", "known_error": "On oxides and halides with a U in our tests, it told rightly whether a magnet has a net moment or is an antiferromagnet in 158 of 184, missed measured ordered moments by 0.3 μB on average, and gave an order to 10 of 11 that really have none. Its competing phases and elements may have used any of our builds. Put on one zero, their energies agreed within 0.13 meV per atom in nine of ten, but about one magnetic run in fifty ended in another state."}, "notes": ["The moments are spins alone, and a site's is that within a sphere whose radius is about 0.4 of its atom's shortest bond.", "A label such as I2 counts that element's sites, in the structure's order.", "The values with spin–orbit coupling rest on a further run, with no atom moved and the spins started along c. All the others leave it out.", "In our tests on five chlorides and bromides, the gap in r²SCAN with a U was up to 1.5 eV too narrow.", "With spin–orbit coupling a gap in r²SCAN+U+rVV10 is usually too narrow, so it needn't be nearer the real one than the gap without."], "caution": "Some of these results are doubtful; see the notes after them.", "structure": {"cell": {"a": 12.629}, "sites": [["Na", "24d", 0, 0.25, 0.25], ["Ni", "4a", 0, 0, 0], ["I", "8c", 0.25, 0.25, 0.25], ["I", "24e", 0.225, 0, 0]], "relaxed_in": "r²SCAN+U+rVV10 (U = 2.4 eV on Ni)", "starting_structure": "a calculated one, made by putting other elements into a structure from the Materials Project or the Crystallography Open Database and relaxing it with the learned potential PET-OMat"}, "values": {"magnetic_order": "antiferromagnetic", "kind_of_order_is_decided_in_this_method": true, "net_moment_μB_per_formula_unit": 0.0, "site_moments_μB": {"Ni": [1.59, -1.59], "I2": [0.04, -0.04]}, "with_spin_orbit": {"sizes_of_spin_moments_μB": {"Ni": 1.59}}, "without_it_on_the_same_k_points": {"sizes_of_spin_moments_μB": {"Ni": 1.59}}, "list_of_orders": [{"order": "the ground state's order (spins opposed in 2/3 of the Ni–Ni pairs at 8.93 Å)", "energy_meV_per_magnetic_atom": -2.4}, {"order": "spins opposed in half of the Ni–Ni pairs at 8.93 Å", "energy_meV_per_magnetic_atom": -1.8}, {"order": "parallel spins", "energy_meV_per_magnetic_atom": 0}, {"order": "no moments", "energy_meV_per_magnetic_atom": 1804}]}, "ground_state": {"method": "r²SCAN+U+rVV10", "program": "dft", "energy_above_hull_meV_per_atom": 31}, "notes_on_the_results": {"notes": ["By their coarse meshes of k-points, the list's energies can be several meV off.", "Spins are opposed in 2/3 of the Ni–Ni pairs at 8.93 Å and in none at 12.63 Å. The spins form alternating (100) layers, 6.3 Å apart. With its spins parallel, the net moment is 2.00 μB per formula unit, which counts the spin outside the spheres too.", "This is the lowest state found from four collinear starts. The list's distances and energies, per Ni, are from rougher runs with fewer k-points, on the structure relaxed from parallel spins. With the full k-points, and relaxed only where that promised a gain, this state lies 2.4 meV per Ni below parallel spins. Relaxing this order promised next to no gain, so its structure is the one to which the parallel start relaxed. In the list, the state at +1804 is a metal.", "The ground state's band edges weren't searched for again with spin–orbit coupling, so its gap with that may be too wide."]}}